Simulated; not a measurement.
{"subject": "A step of wet etching: the Si–Ge bond of SiH₃–GeH₃, attacked in water by H₂O₂ with NH₃, as an oxidant, with 3 further water molecules", "context": "The cluster is a free molecule that stands for one site of SiGe, with no lattice to hold it. The etchant is met in the SC-1 clean. Clusters and etchants are crossed systematically, so this needn't be a workable etch, and one step's rate isn't a film's etch rate.", "cluster_smiles": "[SiH3:1][GeH3:2]", "etchant_smiles": "[OH:3][OH:4].N", "numbered_atoms": "1 is the centre, 2 leaves it, and 3 or an atom like it attacks, and parts from 4. Protons on N, O, S and halogens are free to move, so the names are of the starting forms.", "total_charge": 0, "method": {"search": "A learned potential (OrbMol-v2), with a correction for the solvent that we fitted to DFT, searched at random for the complexes, intermediates and saddles, with protons passing directly or by way of the other molecules. It kept only paths on which the named etchant breaks the named bond, though a water may bind the centre too, and which leave the cluster's other bonds whole. So an attack by another of the molecules, on another bond or on a capping group may be faster. Most of that search ran on a quicker network that we taught to copy the potential, which then refined the lowest. A further search sought only a 1,2-shift, in which the oxidant's O binds one end of the bond, and the other end moves on to it as the oxidant splits. All structures are closed shells, so no path by way of radicals, or of the solid's own electrons and holes, was searched.", "structures_and_vibrations": "B3LYP-D4 in PySCF, in a C-PCM continuum of water with SMD's radii (but at least 2 Å for metals), then converged the lowest candidates, followed each saddle downhill to both its ends by relaxations in short steps, and gave the vibrations, by differences of its forces. Its basis is def2-SVP on H to F, and def2-TZVP on heavier atoms without the main groups' f functions, with diffuse functions on N, chalcogens and halogens. Every structure, vibration and energy here is from DFT or beyond. ", "energies": "Final energies are single points by PySCF, in the def2-TZVPD basis with density fitting, in SMD's continuum of water at 25 °C, with SMD18's radii for Br and I and at least 2 Å for each metal. Elements past Kr have def2's scalar-relativistic core potentials, and there is no other relativity, no spin–orbit coupling and no counterpoise correction. The second continuum is C-PCM, with 1.2 times the van der Waals radii (1.32 Å for H, and at least 2.4 Å for metals) and no surface tensions. The values in a vacuum are on the same structures. There most ions with two or more negative charges don't bind their last electrons, which only the basis holds in. CCSD(T) is a composite estimate of its basis limit in a vacuum, with ωB97M-V's solvation energy added: Hartree–Fock in quadruple zeta, MP2's correlation extrapolated from triple and quadruple zeta (both by PySCF), and Psi4's DLPNO-CCSD(T) less its local MP2 in triple zeta, with its normal cut-offs, but for a tight one on pairs and looser ones on triples. The bases are jun-cc-pV(n+d)Z for H, B to F and Al to Cl, cc-pwCVnZ for the d block, and aug-cc-pwCVnZ less its highest diffuse shell for the heavier p block, with core potentials from Cu on. The d block's outer cores and the heavier p block's d shells are correlated, and other cores are frozen. On 14 small reactions of ours, the local approximation was 0.014 eV (0.6% of their mean size) from canonical CCSD(T) on average, and at most 0.04 eV (3%), and bound every complex a little too weakly.", "charges_and_bond_orders": "Charges, Wiberg's bond orders (both in intrinsic atomic orbitals) and frontier levels are ωB97M-V's in SMD. Atoms are numbered by their lines in that point's own structure, and angles are in degrees.", "free_energies": "A free energy adds to each method's energy the zero-point and thermal terms of a rigid rotor and harmonic oscillator, with Grimme's free-rotor entropy for soft modes, at 1 mol/L. Each state is the lowest arrangement that was found for it, with no symmetry number or entropy of conformers, so values are for one bond. Changes of conformer and of hydrogen bonds, the moves of protons away from an intermediate's centre or within the reactants' and products' complexes, and a metal's uptake of water are all taken to be fast.", "barriers_and_rates": "The barrier is the largest rise in free energy along the path, from the separate reactants, their complex, or any intermediate that is reached before that rise's top. B3LYP-D4, with estimated thermal terms, judges which minima off the path are so reached. But where such a minimum seemed deep enough to raise the barrier, and its way in lay within about 30 kJ/mol of that top, ωB97M-V at 25 °C settles it for all methods. Every method's barrier is along the path that is lowest by ωB97M-V, which needn't be its own lowest. Rates are Eyring's, with no tunnelling or recrossing. The continuum is that of pure water at 25 °C at every temperature, which is a rough stand-in for a hot or concentrated bath, and its own entropy is counted in the energy. Bringing molecules together costs a gas's entropy here, so a barrier from the separate reactants probably grows too fast with temperature, by roughly 15 kJ/mol in 100 K, and these rates give no reliable activation energy."}, "known_errors": "These calculations missed their check against measurements, in every method. On 31 measured rates of molecules in water, ωB97M-V's barriers are 13 kJ/mol (17%) off on average, which is over a hundredfold in rate. It orders 49 of 53 clearly different pairs of molecules' rates rightly, but its differences are about as far off as the measured ones are large. Against 19 etch rates of Si, Ge and their compounds, each taken as one site's barrier, it's 27 kJ/mol (30%) off, and orders only 16 of 21 clear pairs rightly, so it doesn't predict selectivities. Its 22 activation energies are 30 kJ/mol (51%) too low on average. No molecule tested an oxidation, fluoride's attack on Si, or any bond of Si or Ge but Si–O, and nothing tested HfO₂, ZrO₂, a low-k film or any III–V compound but AlN. For bonds of Ge, ωB97M-V rightly makes SiGe slower than Si in TMAH, but with a barrier 40 kJ/mol (46%) too high. That of Ge in H₂O₂ is 57 (83%) too high, which wrongly makes it slower than Si there, though it really etches far faster. In our oxidations by peroxides, ωB97M-V is on average 14 kJ/mol (about 12% of the barrier) above CCSD(T) at 100 highest saddles whose O–O is over 1.7 Å, by up to 49, but on average level with it at 292 shorter ones. So a barrier with a long O–O is probably too high, and its choice between two mechanisms with unlike O–O lengths is unreliable. The products' complex is the lowest oxidised form that was found, which may lie further steps beyond the last saddle. In our own tests, three new searches in place of the one, with an earlier and less thorough way of following them up, moved 102 barriers by 4 kJ/mol (6%) on average, 13 of them by over 10, and by at most 26. Converging and vibrating the structures again in a triple-zeta basis on every atom moved 21 smaller cases' barriers by 1.2 kJ/mol (1.4%) on average, and by at most 4. The forces leave out the grid's response. Adding it, on a finer grid, moved 34 structures' free energies by 0.3 kJ/mol on average (0.4% of a typical barrier), and by at most 3.", "separate_reactants": {"about": "The zero of every level is the cluster alone at 1 mol/L, and the etchant together with its waters at 1 mol/L, each in the continuum. That leaves out the coming together of NH₃ and H₂O₂ from a dilute bath, whose free energy is +3 kJ/mol by ωB97M-V at 1 mol/L, from three waters round each.", "cluster": {"centre": "Si1", "centre's_charge": 0.43, "centre's_neighbours": [{"atoms": "Si1–Ge2", "group": "GeH₃, which leaves", "length_ang": 2.39, "bond_order": 1.01, "charge": 0.23}, {"atoms": "Si1–H3", "group": "H", "length_ang": 1.486, "bond_order": 0.96, "charge": -0.13, "angle_from_the_leaving_atom": 110}, {"atoms": "Si1–H4", "group": "H", "length_ang": 1.486, "bond_order": 0.96, "charge": -0.13, "angle_from_the_leaving_atom": 110}, {"atoms": "Si1–H5", "group": "H", "length_ang": 1.486, "bond_order": 0.96, "charge": -0.13, "angle_from_the_leaving_atom": 110}], "highest_filled_eV": -10.049, "lowest_empty_eV": 1.314}, "etchant_with_its_waters": {"molecules": "H₂O₂ + NH₃ + 3 H₂O", "highest_filled_eV": -10.094}}, "mechanism": "oxidation in several steps", "lowest_path_found": [{"point": "the reactants' complex", "molecules": "GeSiH₆ + H₂O₂ + NH₃ + 3 H₂O", "free_energy_at_25_C_kJ_per_mol": {"ωB97M-V": 27.2, "PBE0-D3(BJ)": 26.2, "r²SCAN-D4": 27.8, "LC-ωPBE-D3(BJ)": 26.2, "ωB97M-V in C-PCM": 37.1}, "energy_without_thermal_terms_by_ωB97M-V_kJ_per_mol": -22.4, "centre": "Si1", "centre's_charge": 0.42, "centre's_neighbours": [{"atoms": "Si1–Ge2", "group": "GeH₃, which leaves", "length_ang": 2.389, "bond_order": 1.01, "charge": 0.22}, {"atoms": "Si1–H9", "group": "H", "length_ang": 1.486, "bond_order": 0.96, "charge": -0.12, "angle_from_the_leaving_atom": 110}, {"atoms": "Si1–H10", "group": "H", "length_ang": 1.485, "bond_order": 0.96, "charge": -0.13, "angle_from_the_leaving_atom": 111}, {"atoms": "Si1–H11", "group": "H", "length_ang": 1.486, "bond_order": 0.96, "charge": -0.13, "angle_from_the_leaving_atom": 110}]}, {"point": "saddle 1", "what": "Between the two ends of its descents, Si1–O3 forms.", "unstable_mode_per_cm": "81i", "that_mode_mostly_changes": ["Si1–O3"], "free_energy_at_25_C_kJ_per_mol": {"ωB97M-V": 57.1, "PBE0-D3(BJ)": 58.0, "r²SCAN-D4": 52.3, "LC-ωPBE-D3(BJ)": 60.1, "ωB97M-V in C-PCM": 62.7}, "energy_without_thermal_terms_by_ωB97M-V_kJ_per_mol": 0.0, "centre": "Si1", "centre's_charge": 0.49, "centre's_neighbours": [{"atoms": "Si1–Ge2", "group": "GeH₃, which leaves", "length_ang": 2.393, "bond_order": 0.97, "charge": 0.19}, {"atoms": "Si1–O3", "group": "O(O)", "length_ang": 2.319, "bond_order": 0.16, "charge": -0.53, "hydrogen_bonds_accepted": 2, "angle_from_the_leaving_atom": 80}, {"atoms": "Si1–H9", "group": "H", "length_ang": 1.488, "bond_order": 0.94, "charge": -0.16, "angle_from_the_leaving_atom": 118}, {"atoms": "Si1–H10", "group": "H", "length_ang": 1.484, "bond_order": 0.94, "charge": -0.15, "angle_from_the_leaving_atom": 118}, {"atoms": "Si1–H11", "group": "H", "length_ang": 1.52, "bond_order": 0.86, "charge": -0.22, "angle_from_the_leaving_atom": 100}], "other_imaginary_modes_counted_as_real_per_cm": ["6i"]}, {"point": "intermediate 1", "what": "an adduct", "molecules": "GeSiH₇O₂⁻ + NH₄⁺ + 3 H₂O", "free_energy_at_25_C_kJ_per_mol": {"ωB97M-V": 53.6, "PBE0-D3(BJ)": 54.0, "r²SCAN-D4": 45.8, "LC-ωPBE-D3(BJ)": 59.0, "ωB97M-V in C-PCM": 57.3}, "energy_without_thermal_terms_by_ωB97M-V_kJ_per_mol": -9.2, "centre": "Si1", "centre's_charge": 0.57, "centre's_neighbours": [{"atoms": "Si1–Ge2", "group": "GeH₃, which leaves", "length_ang": 2.418, "bond_order": 0.91, "charge": 0.14}, {"atoms": "Si1–O4", "group": "O(O)", "length_ang": 1.958, "bond_order": 0.32, "charge": -0.53, "hydrogen_bonds_accepted": 2, "angle_from_the_leaving_atom": 84}, {"atoms": "Si1–H9", "group": "H", "length_ang": 1.494, "bond_order": 0.92, "charge": -0.18, "angle_from_the_leaving_atom": 121}, {"atoms": "Si1–H10", "group": "H", "length_ang": 1.496, "bond_order": 0.91, "charge": -0.18, "angle_from_the_leaving_atom": 122}, {"atoms": "Si1–H11", "group": "H", "length_ang": 1.556, "bond_order": 0.79, "charge": -0.28, "angle_from_the_leaving_atom": 90}]}, {"point": "saddle 2", "what": "Between the two ends of its descents, Ge2–O4 forms, Si1–Ge2 breaks, O3–O4 breaks and H19 moves from N5 to O3.", "unstable_mode_per_cm": "358i", "that_mode_mostly_changes": ["O3–O4", "Ge2–O4"], "free_energy_at_25_C_kJ_per_mol": {"ωB97M-V": 82.3, "PBE0-D3(BJ)": 73.8, "r²SCAN-D4": 48.1, "LC-ωPBE-D3(BJ)": 102.3, "ωB97M-V in C-PCM": 83.7}, "energy_without_thermal_terms_by_ωB97M-V_kJ_per_mol": 27.0, "centre": "Si1", "centre's_charge": 0.74, "centre's_neighbours": [{"atoms": "Si1–Ge2", "group": "GeH₃, which leaves", "length_ang": 2.571, "bond_order": 0.62, "charge": 0.05}, {"atoms": "Si1–O4", "group": "O(O)", "length_ang": 1.764, "bond_order": 0.55, "charge": -0.55, "hydrogen_bonds_accepted": 2, "angle_from_the_leaving_atom": 75}, {"atoms": "Si1–H9", "group": "H", "length_ang": 1.533, "bond_order": 0.77, "charge": -0.26, "angle_from_the_leaving_atom": 164}, {"atoms": "Si1–H10", "group": "H", "length_ang": 1.498, "bond_order": 0.89, "charge": -0.19, "angle_from_the_leaving_atom": 92}, {"atoms": "Si1–H11", "group": "H", "length_ang": 1.503, "bond_order": 0.88, "charge": -0.2, "angle_from_the_leaving_atom": 90}], "other_changing_bonds": [{"atoms": "Ge2–O4", "length_ang": 2.703, "bond_order": 0.13}, {"atoms": "O3–O4", "length_ang": 1.583, "bond_order": 0.86}]}, {"point": "the products' complex", "molecules": "SiH₃O⁻ + GeH₄O + NH₄⁺ + 3 H₂O", "free_energy_at_25_C_kJ_per_mol": {"ωB97M-V": -394.6, "PBE0-D3(BJ)": -382.8, "r²SCAN-D4": -395.4, "LC-ωPBE-D3(BJ)": -391.3, "ωB97M-V in C-PCM": -390.0}, "energy_without_thermal_terms_by_ωB97M-V_kJ_per_mol": -455.3, "centre": "Si1", "centre's_charge": 1.01, "centre's_neighbours": [{"atoms": "Si1–Ge2", "group": "GeH₃(O), which leaves", "length_ang": 4.354, "bond_order": 0, "charge": 0.81}, {"atoms": "Si1–O3", "group": "O", "length_ang": 1.615, "bond_order": 0.89, "charge": -1.04, "hydrogen_bonds_accepted": 3}, {"atoms": "Si1–H9", "group": "H", "length_ang": 1.495, "bond_order": 0.89, "charge": -0.21}, {"atoms": "Si1–H10", "group": "H", "length_ang": 1.495, "bond_order": 0.89, "charge": -0.21}, {"atoms": "Si1–H11", "group": "H", "length_ang": 1.496, "bond_order": 0.88, "charge": -0.21}], "imaginary_modes_counted_as_real_per_cm": ["21i"]}], "barrier": {"at_25_C_kJ_per_mol": {"ωB97M-V": 82.3, "PBE0-D3(BJ)": 73.8, "r²SCAN-D4": 52.3, "LC-ωPBE-D3(BJ)": 102.3, "ωB97M-V in C-PCM": 83.7}, "range_over_the_methods_kJ_per_mol": 50.0, "that_range_as_percent_of_ωB97M-V's_barrier": 61, "by_ωB97M-V_it_runs": "from the separate reactants to saddle 2", "its_parts_by_ωB97M-V_kJ_per_mol": {"energy_in_a_vacuum": 56.8, "the_continuum": -29.8, "zero_point_energy": 6.0, "thermal_enthalpy": 0.4, "minus_T_times_entropy": 48.9}, "the_same_rise_by_the_structures'_B3LYP-D4_kJ_per_mol": 82.9}, "rates": [{"celsius": 25, "barrier_by_ωB97M-V_kJ_per_mol": 82.3, "log10_of_the_rate_per_second_with_1_mol_per_L_of_etchant_with_its_parts_together": {"ωB97M-V": -1.6, "PBE0-D3(BJ)": -0.1, "r²SCAN-D4": 3.6, "LC-ωPBE-D3(BJ)": -5.1, "ωB97M-V in C-PCM": -1.9}}, {"celsius": 80, "barrier_by_ωB97M-V_kJ_per_mol": 91.5, "log10_of_the_rate_per_second_with_1_mol_per_L_of_etchant_with_its_parts_together": {"ωB97M-V": -0.7, "PBE0-D3(BJ)": 0.6, "r²SCAN-D4": 3.7, "LC-ωPBE-D3(BJ)": -3.6, "ωB97M-V in C-PCM": -0.9}}], "another_path": {"mechanism": "oxidation in several steps", "points": ["the reactants' complex", "saddle 1", "intermediate 1", {"point": "saddle 3", "what": "Between the two ends of its descents, Si1–Ge2 breaks.", "unstable_mode_per_cm": "20i", "that_mode_mostly_changes": ["Si1–Ge2"], "free_energy_at_25_C_kJ_per_mol": {"ωB97M-V": 66.2, "PBE0-D3(BJ)": 72.4, "r²SCAN-D4": 67.5, "LC-ωPBE-D3(BJ)": 83.2, "ωB97M-V in C-PCM": 70.0}, "energy_without_thermal_terms_by_ωB97M-V_kJ_per_mol": 18.6, "centre": "Si1", "centre's_charge": 0.88, "centre's_neighbours": [{"atoms": "Si1–Ge2", "group": "GeH₃, which leaves", "length_ang": 3.078, "bond_order": 0.3, "charge": -0.31}, {"atoms": "Si1–O4", "group": "O(O)", "length_ang": 1.734, "bond_order": 0.58, "charge": -0.58, "hydrogen_bonds_accepted": 0, "angle_from_the_leaving_atom": 175}, {"atoms": "Si1–H9", "group": "H", "length_ang": 1.474, "bond_order": 0.91, "charge": -0.18, "angle_from_the_leaving_atom": 82}, {"atoms": "Si1–H10", "group": "H", "length_ang": 1.478, "bond_order": 0.91, "charge": -0.17, "angle_from_the_leaving_atom": 73}, {"atoms": "Si1–H11", "group": "H", "length_ang": 1.477, "bond_order": 0.91, "charge": -0.16, "angle_from_the_leaving_atom": 81}], "other_imaginary_modes_counted_as_real_per_cm": ["40i"]}, {"point": "intermediate 2", "what": "an intermediate with the bond broken and a new group on the centre", "molecules": "SiH₄O₂ + GeH₃⁻ + NH₄⁺ + 3 H₂O", "free_energy_at_25_C_kJ_per_mol": {"ωB97M-V": 55.6, "PBE0-D3(BJ)": 63.1, "r²SCAN-D4": 54.5, "LC-ωPBE-D3(BJ)": 79.5, "ωB97M-V in C-PCM": 58.0}, "energy_without_thermal_terms_by_ωB97M-V_kJ_per_mol": 3.8, "centre": "Si1", "centre's_charge": 1.02, "centre's_neighbours": [{"atoms": "Si1–Ge2", "group": "GeH₃, which leaves", "length_ang": 4.885, "bond_order": 0, "charge": -0.34}, {"atoms": "Si1–O3", "group": "O(O)", "length_ang": 1.694, "bond_order": 0.67, "charge": -0.54, "hydrogen_bonds_accepted": 1, "angle_from_the_leaving_atom": 41}, {"atoms": "Si1–H9", "group": "H", "length_ang": 1.479, "bond_order": 0.93, "charge": -0.16, "angle_from_the_leaving_atom": 119}, {"atoms": "Si1–H10", "group": "H", "length_ang": 1.479, "bond_order": 0.92, "charge": -0.17, "angle_from_the_leaving_atom": 125}, {"atoms": "Si1–H11", "group": "H", "length_ang": 1.479, "bond_order": 0.92, "charge": -0.17, "angle_from_the_leaving_atom": 68}]}, {"point": "saddle 4", "what": "Between the two ends of its descents, Ge2–O4 forms and O3–O4 breaks.", "unstable_mode_per_cm": "487i", "that_mode_mostly_changes": ["O3–O4", "Ge2–O4"], "free_energy_at_25_C_kJ_per_mol": {"ωB97M-V": 96.7, "PBE0-D3(BJ)": 94.0, "r²SCAN-D4": 64.9, "LC-ωPBE-D3(BJ)": 130.4, "ωB97M-V in C-PCM": 98.5}, "energy_without_thermal_terms_by_ωB97M-V_kJ_per_mol": 52.3, "centre": "Si1", "centre's_charge": 1.02, "centre's_neighbours": [{"atoms": "Si1–Ge2", "group": "GeH₃, which leaves", "length_ang": 5.227, "bond_order": 0, "charge": -0.31}, {"atoms": "Si1–O3", "group": "O(O)", "length_ang": 1.679, "bond_order": 0.69, "charge": -0.59, "hydrogen_bonds_accepted": 2, "angle_from_the_leaving_atom": 51}, {"atoms": "Si1–H9", "group": "H", "length_ang": 1.483, "bond_order": 0.92, "charge": -0.16, "angle_from_the_leaving_atom": 151}, {"atoms": "Si1–H10", "group": "H", "length_ang": 1.48, "bond_order": 0.92, "charge": -0.17, "angle_from_the_leaving_atom": 72}, {"atoms": "Si1–H11", "group": "H", "length_ang": 1.48, "bond_order": 0.92, "charge": -0.17, "angle_from_the_leaving_atom": 94}], "other_changing_bonds": [{"atoms": "Ge2–O4", "length_ang": 2.902, "bond_order": 0.17}, {"atoms": "O3–O4", "length_ang": 1.606, "bond_order": 0.85}]}, "the products' complex"], "barrier_at_25_C_kJ_per_mol": {"ωB97M-V": 96.7, "PBE0-D3(BJ)": 94.0, "r²SCAN-D4": 67.5, "LC-ωPBE-D3(BJ)": 130.4, "ωB97M-V in C-PCM": 98.5}}, "rival_saddles": [{"between_the_same_states_as": "saddle 2", "point": "saddle 5", "what": "Between the two ends of its descents, Ge2–O3 forms, Si1–Ge2 breaks, O3–O4 breaks and H18 moves from N5 to O4.", "unstable_mode_per_cm": "361i", "that_mode_mostly_changes": ["O3–O4", "Ge2–O3"], "free_energy_at_25_C_kJ_per_mol": {"ωB97M-V": 83.4, "PBE0-D3(BJ)": 74.7, "r²SCAN-D4": 49.1, "LC-ωPBE-D3(BJ)": 103.5, "ωB97M-V in C-PCM": 84.8}, "energy_without_thermal_terms_by_ωB97M-V_kJ_per_mol": 27.4, "centre": "Si1", "centre's_charge": 0.74, "centre's_neighbours": [{"atoms": "Si1–Ge2", "group": "GeH₃, which leaves", "length_ang": 2.573, "bond_order": 0.62, "charge": 0.04}, {"atoms": "Si1–O3", "group": "O(O)", "length_ang": 1.763, "bond_order": 0.55, "charge": -0.55, "hydrogen_bonds_accepted": 2, "angle_from_the_leaving_atom": 75}, {"atoms": "Si1–H9", "group": "H", "length_ang": 1.534, "bond_order": 0.77, "charge": -0.26, "angle_from_the_leaving_atom": 165}, {"atoms": "Si1–H10", "group": "H", "length_ang": 1.499, "bond_order": 0.89, "charge": -0.19, "angle_from_the_leaving_atom": 91}, {"atoms": "Si1–H11", "group": "H", "length_ang": 1.502, "bond_order": 0.88, "charge": -0.2, "angle_from_the_leaving_atom": 90}], "other_changing_bonds": [{"atoms": "Ge2–O3", "length_ang": 2.703, "bond_order": 0.13}, {"atoms": "O3–O4", "length_ang": 1.583, "bond_order": 0.86}]}], "net_reaction": {"about": "That bond's reaction with the neutral reagent, between separate molecules in the continuum with no explicit water, each at 1 mol/L but for water, which is pure. The path's own products may differ from these, as by taking up water. Against eight measured equilibria, ωB97M-V's net reactions are 28 kJ/mol (109%) too favourable for the four in which HF replaces a borate's OH, and 6 (47%) off on average for the rest.", "smiles": "OO + [SiH3][GeH3] >> O + [SiH3][O][GeH3]", "free_energy_at_25_C_kJ_per_mol": {"ωB97M-V": -427.3, "PBE0-D3(BJ)": -405.8, "r²SCAN-D4": -416.5, "LC-ωPBE-D3(BJ)": -420.4, "CCSD(T)": -434.1, "ωB97M-V in C-PCM": -424.4}, "energy_without_thermal_terms_by_ωB97M-V_kJ_per_mol": -441.3}, "other_saddles_or_held_points": {"about": "These are the structures' own B3LYP-D4 energies, with no thermal terms, above the reactants' complex. None is on the paths above.", "list": [{"between": ["the reactants' complex", "the products' complex"], "is_a_saddle": true, "energy_kJ_per_mol": 55.4, "changing_bonds_ang": ["Si–Ge 2.57", "Si–O 1.77", "Ge–O 2.69", "O–O 1.59"]}]}, "starts_in_the_search": 14799, "doubts": ["Some of these results are doubtful; see the notes after them."], "series": ["Si–GeH₃, with H or GeH₃ on the centre, in which what changes is the number of GeH₃ groups on the centre", "Si–GeH₃, with H or OH on the centre, in which what changes is the number of OH groups on the centre", "Si–GeH₃, with H or F on the centre, in which what changes is the number of F groups on the centre", "MH₃–M′H₃, in which what changes is the elements M and M′", "SiH₃–GeH₃ with each etchant"], "structures_ang": {"the separate cluster": ["Si -0.064 -1.006 -0.659", "Ge 0.063 0.990 0.649", "H -1.444 -1.201 -1.174", "H 0.865 -0.924 -1.816", "H 0.305 -2.189 0.162", "H -0.323 2.220 -0.197", "H 1.495 1.201 1.182", "H -0.896 0.911 1.854"], "the reactants' complex": ["Si -0.768 2.671 -0.705", "Ge 1.330 1.564 -0.987", "O -1.133 -2.493 0.484", "O -1.576 -1.121 0.534", "N -1.882 -0.620 -2.055", "O -0.223 0.147 2.551", "O 2.257 -0.964 2.403", "O 1.520 -2.254 0.111", "H -0.546 4.057 -0.214", "H -1.622 1.955 0.276", "H -1.491 2.740 -2.001", "H 2.028 1.343 0.368", "H 1.146 0.194 -1.671", "H 2.262 2.413 -1.877", "H -0.145 -2.407 0.351", "H -1.700 -0.882 -0.464", "H -2.279 -1.441 -2.517", "H -0.983 -0.432 -2.506", "H -2.496 0.167 -2.278", "H -0.705 -0.235 1.777", "H -0.233 1.106 2.410", "H 2.349 -1.571 3.153", "H 1.377 -0.526 2.530", "H 1.652 -1.604 -0.598", "H 1.861 -1.807 0.928"], "saddle 1": ["Si -2.726 -0.722 -0.792", "Ge -2.480 -0.063 1.495", "O -0.446 -0.306 -0.733", "O 0.190 -0.803 -1.943", "N 1.260 -0.987 1.171", "O 2.658 1.446 0.504", "O 0.300 2.224 -0.597", "O 2.969 -0.358 -1.675", "H -2.174 -2.040 -1.204", "H -2.663 0.340 -1.827", "H -4.213 -1.038 -0.809", "H -2.213 -1.298 2.390", "H -1.324 0.928 1.758", "H -3.774 0.597 2.030", "H 0.522 -0.770 0.404", "H -0.105 -1.731 -1.981", "H 1.782 -1.838 0.941", "H 0.805 -1.108 2.080", "H 1.912 -0.184 1.208", "H 3.232 2.162 0.811", "H 1.833 1.876 0.156", "H -0.315 2.657 0.013", "H -0.034 1.276 -0.673", "H 2.013 -0.554 -1.783", "H 2.993 0.293 -0.944"], "intermediate 1": ["Si -1.531 -1.338 1.434", "Ge -2.080 -1.355 -0.921", "O 0.450 0.625 2.059", "O -0.279 0.076 0.920", "N -0.708 2.324 -0.539", "O 1.406 1.743 -2.350", "O 1.683 -0.532 -0.816", "O 2.843 -0.737 1.700", "H -2.182 -0.367 2.365", "H -0.362 -2.097 1.976", "H -2.557 -2.480 1.686", "H -1.436 -0.317 -1.875", "H -3.615 -1.196 -1.096", "H -1.751 -2.746 -1.530", "H 1.304 0.123 2.030", "H -0.639 1.455 0.069", "H 0.047 2.266 -1.259", "H -1.623 2.360 -0.998", "H -0.584 3.168 0.029", "H 1.609 0.907 -1.862", "H 2.208 2.283 -2.272", "H 0.893 -0.360 -0.229", "H 1.468 -1.342 -1.305", "H 2.626 -0.817 0.743", "H 2.811 -1.644 2.040"], "saddle 2": ["Si 0.388 -1.503 -2.080", "Ge 2.309 -0.068 -1.154", "O -1.861 -0.787 -0.487", "O -0.314 -0.582 -0.750", "N -0.641 2.201 -0.326", "O 0.427 2.116 2.263", "O -2.343 -1.350 2.173", "O 0.349 -0.600 2.040", "H -0.947 -2.230 -2.283", "H 0.545 -0.915 -3.449", "H 1.262 -2.723 -1.995", "H 2.195 1.489 -1.137", "H 3.499 -0.343 -2.134", "H 2.898 -0.414 0.248", "H -2.037 -1.506 -1.130", "H -0.509 1.212 -0.626", "H -0.235 2.300 0.638", "H -0.158 2.829 -0.976", "H -1.640 2.430 -0.313", "H 1.354 2.395 2.323", "H 0.453 1.123 2.267", "H -2.499 -2.297 2.303", "H -2.235 -1.239 1.199", "H -0.547 -0.890 2.322", "H 0.285 -0.647 1.063"], "the products' complex": ["Si -0.167 0.891 -2.746", "Ge -2.998 -0.772 0.114", "O 0.209 0.338 -1.276", "O -1.284 -1.378 0.074", "N 0.048 1.704 1.004", "O 2.602 -1.358 1.900", "O 2.608 -0.559 -0.699", "O -0.052 -0.750 2.467", "H -1.313 0.151 -3.358", "H 0.973 0.777 -3.706", "H -0.561 2.335 -2.727", "H -2.986 0.678 0.633", "H -3.575 -0.846 -1.311", "H -3.718 -1.723 1.079", "H 0.864 2.296 1.184", "H -0.715 -0.768 -0.488", "H 0.117 1.245 0.033", "H 0.007 0.931 1.705", "H -0.801 2.274 1.068", "H 2.640 -1.066 0.951", "H 3.230 -0.785 2.364", "H 1.690 -0.232 -0.958", "H 2.796 -1.295 -1.299", "H 0.894 -0.996 2.335", "H -0.508 -1.088 1.658"], "saddle 3": ["Si -1.188 -1.516 -0.910", "Ge -1.318 0.165 -3.484", "O -0.224 -3.476 0.514", "O -1.279 -2.470 0.535", "N 0.279 1.835 -0.770", "O 1.624 2.238 3.393", "O 0.324 0.523 1.724", "O 1.558 -1.959 1.854", "H 0.223 -1.089 -0.937", "H -1.563 -2.439 -2.002", "H -2.206 -0.531 -0.492", "H -0.556 -0.630 -4.636", "H -2.791 -0.105 -4.024", "H -1.161 1.612 -4.144", "H 0.497 -2.999 1.016", "H 1.150 -1.060 1.804", "H 1.247 1.975 -1.081", "H -0.225 1.262 -1.484", "H -0.181 2.749 -0.687", "H 1.818 1.856 4.264", "H 1.128 3.049 3.589", "H 0.750 1.144 2.369", "H -0.580 0.391 2.052", "H 2.397 -1.879 1.375", "H 0.276 1.349 0.162"], "intermediate 2": ["Si -3.342 0.870 1.348", "Ge 0.912 2.404 -0.499", "O -1.912 0.206 0.728", "O -1.785 0.651 -0.652", "N 2.323 -0.943 0.654", "O -0.257 -2.003 1.060", "O -0.517 -1.643 -1.763", "O 2.062 -0.720 -2.153", "H -3.376 0.315 2.719", "H -4.495 0.418 0.539", "H -3.251 2.346 1.347", "H 1.970 2.123 -1.669", "H 1.923 2.041 0.687", "H 1.167 3.976 -0.445", "H -0.901 -1.261 1.082", "H -0.959 1.276 -0.602", "H 3.105 -1.490 1.028", "H 2.362 -0.907 -0.393", "H 2.371 0.020 1.013", "H -0.539 -2.625 1.747", "H 1.412 -1.372 0.933", "H -1.019 -0.836 -1.520", "H -0.380 -2.071 -0.894", "H 2.002 0.251 -2.189", "H 1.121 -1.027 -2.109"], "saddle 4": ["Si -0.213 1.627 -2.888", "Ge -2.638 -1.804 0.221", "O 0.293 0.994 -1.418", "O -0.599 -0.327 -1.223", "N 0.169 1.843 1.306", "O 2.029 -1.849 1.311", "O 2.728 0.110 -0.465", "O -0.027 -0.603 2.618", "H 0.648 2.819 -3.089", "H -1.639 2.017 -2.819", "H -0.003 0.643 -3.974", "H -2.533 -3.341 -0.141", "H -2.437 -1.954 1.795", "H -4.218 -1.675 0.222", "H 0.210 1.645 0.286", "H -1.292 -0.135 -0.525", "H -0.634 2.448 1.507", "H 0.071 0.933 1.833", "H 1.028 2.321 1.597", "H 2.297 -1.186 0.626", "H 1.730 -2.623 0.810", "H 3.294 -0.187 -1.194", "H 1.901 0.427 -0.893", "H -0.855 -1.030 2.335", "H 0.690 -1.113 2.161"], "saddle 5": ["Si 0.698 1.201 2.237", "Ge -0.463 2.546 0.377", "O 0.461 0.062 0.912", "O 1.019 -1.403 1.132", "N 1.455 0.026 -1.747", "O -0.996 -3.260 0.765", "O -1.031 -0.613 -2.868", "O -1.954 -0.860 -0.316", "H 1.313 0.085 3.090", "H 1.840 2.172 2.276", "H -0.339 1.658 3.222", "H -1.951 2.234 0.028", "H -0.513 4.008 0.937", "H 0.220 2.708 -1.018", "H -1.214 -0.402 0.135", "H 1.331 -1.316 2.058", "H 0.576 -0.188 -2.280", "H 2.133 -0.733 -1.865", "H 1.202 0.125 -0.741", "H -0.230 -2.661 0.937", "H -0.661 -3.921 0.140", "H -1.462 -0.704 -1.977", "H -1.484 0.130 -3.296", "H 1.865 0.902 -2.088", "H -1.815 -1.796 -0.051"]}, "notes_on_the_results": {"doubts": ["For saddle 3: the surface is so flat that the vibrations don't confirm it as a saddle."]}, "run_times": ["search by a learned potential (OrbMol-v2) plus a model of solvation, 3 runs (25 atoms): 357 to 830 s each on 32 vCPUs (AMD EPYC).", "convergence of saddles, with the descents to their ends, by B3LYP-D4 in C-PCM water, in PySCF, 6 runs (25 atoms): 479 to 969 s each on 8 vCPUs (AMD EPYC, Intel Xeon).", "relaxation of the lowest candidates by B3LYP-D4 in C-PCM water, in PySCF, 4 runs (25 atoms): 332 to 455 s each on 8 vCPUs (AMD EPYC, Intel Xeon).", "vibrations by B3LYP-D4 in C-PCM water, in PySCF, 11 runs (17 to 25 atoms): 131 to 844 s each on 16 vCPUs (AMD EPYC, Intel Xeon).", "def2-TZVPD single points in PySCF, in four functionals in SMD water, and in ωB97M-V also in C-PCM and a vacuum, 16 runs (3 to 25 atoms): 18 to 943 s each on 4 vCPUs (AMD EPYC, Intel Xeon).", "search by a learned potential (OrbMol-v2) plus a model of solvation, 4 runs (3 to 9 atoms): 10 to 168 s each on 4 vCPUs (AMD EPYC).", "relaxation of the lowest candidates by B3LYP-D4 in C-PCM water, in PySCF, 9 runs (3 to 17 atoms): 14 to 203 s each on 4 vCPUs (AMD EPYC).", "vibrations by B3LYP-D4 in C-PCM water, in PySCF, 4 runs (3 to 9 atoms): 7 to 80 s each on 4 vCPUs (AMD EPYC).", "search by a learned potential (OrbMol-v2) plus a model of solvation, 2 runs (17 atoms): 282 to 508 s each on 16 vCPUs (AMD EPYC)."]}